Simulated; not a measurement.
{"material": "amorphous Sc₀.₈Ta₀.₂O₁.₇ on InSb", "family": "amorphous insulators on silicon, germanium and other cubic channels", "design": {"channel": "InSb", "host": "Sc", "guest": "Ta", "share": 0.2, "nitrogen": 0}, "what": "one periodic stack of amorphous Sc₀.₈Ta₀.₂O₁.₇ and InSb(001), with two interfaces", "formula": "In48Sc53Ta13O124Sb40", "method": "A stack is periodic, with two abrupt interfaces on InSb(001), and has no native oxide, interlayer, hydrogen or fixed charge. Both of the channel's faces end in In. The insulator has just enough extra anions to take the electrons of the faces' cut bonds. The insulator was melted and quenched between the faces by the learned potential PET-MAD, with every mass set to 25 u, under restraints that keep the channel whole, its back bonds free of anions, the anions apart and the film unpolarised. Then r²SCAN relaxed it for up to about eight steps at one k-point, with the channel's inner planes held, and lined up the two sides by the potentials at their atoms. The insulator's edges are medians over 6 cells of the glass alone, which PET-MAD quenched and r²SCAN relaxed. They are from PBE0 with 1/ε∞ of exact exchange, in one snapshot of PET-MAD's zero-point and 300 K vibrations. The channel's edges are HSE06's at r²SCAN's lattice, with the valence edge raised as spin–orbit coupling raises r²SCAN's. The code is our DFT code, but for the channel's lattice and spin–orbit shift and the glass's ε∞, which are VASP's.", "check_against_measurements": {"summary": "This method failed its check, against internal photoemission from one group on 12 channels and photoemission from seven groups on silicon. Between channels, a change in the insulator's conduction edge over the channel's valence edge was 0.68 eV off (root mean square), where 0.5 was allowed and predicting no change gives 0.70. A change of insulator was 0.69 eV off for electrons, against 0.64, and 0.87 for holes, against 0.92. Without silica, both were about twice as far off as predicting no change. Against internal photoemission, the conduction edges of insulators other than silica lay 0.5 eV too low on silicon, on average, and 0.5 eV too high on germanium. Barriers for holes were 0.7 eV too high on average, and Al₂O₃'s and HfO₂'s on silicon 0.9 to 2.3 eV too high. Nine of the alloy channels weren't compared, SiGe among them. The channel's gap, which the barrier for electrons subtracts, is unchecked, as are the density, the permittivity and the bonds.", "properties": {}}, "caveats": ["The potential feels no long-range field, and it sets where the ions near the interface end up, and so the interface's dipole. Melting eight pairs again in r²SCAN moved their mean barriers by up to 0.7 eV, and the standard errors leave that out.", "A stack has a gap if r²SCAN gives it over 0.3 eV at its one k-point. The others are averaged in, and the mean is unsound if they are the majority.", "By our own rule, a cell is partly crystallised if its cations' strongest Bragg peak is over half a perfect crystal's. Glassy ones have 0.15 to 0.4 of it, and some lie between.", "The hybrid's gaps of these glasses can miss those of real films by about 2 eV either way. Silica's is 9.9 eV against a measured 8.9 (Afanas'ev and Stesmans, 2000)."], "caution": "Some of these results are doubtful; see the notes after them.", "this_stack": {"electron_barrier_ev": 3.04, "hole_barrier_ev": 2.716, "r2scan_gap_at_one_k_point_ev": 1.004}, "mean_of_all_stacks": {"electron_barrier_ev": 3.161, "hole_barrier_ev": 2.598, "percent_with_a_gap": 100.0}, "partly_crystallised": false, "strongest_bragg_peak_of_the_cations": 0.218, "mean_atom_of_the_channel_faces": {"bonds_to_insulator_anions": 2.25, "bonds_to_insulator_cations": 0.188, "bonds_along_the_face": 0.0, "share_with_under_four_bonds": 0.062}, "largest_force_left_ev_angstrom": 0.042, "quench_ps": 14.4, "structure_from_learned_potential": {"lattice_angstrom": [[13.113, 0.0, 0.0], [0.0, 13.113, 0.0], [0.0, 0.0, 34.537]], "sites_fractional": [["In", 0.9849, 0.9872, 0.4752], ["In", 0.254, 0.2165, 0.4979], ["In", 0.0548, 0.4983, 0.4794], ["In", 0.2127, 0.7615, 0.4913], ["In", 0.5346, 0.0196, 0.4687], ["In", 0.7155, 0.2159, 0.4662], ["In", 0.5221, 0.5731, 0.4802], ["In", 0.7886, 0.7449, 0.4701], ["Sb", 0.1543, 0.3568, 0.4324], ["Sb", 0.3774, 0.135, 0.434], ["Sb", 0.1317, 0.8829, 0.4301], ["Sb", 0.3634, 0.6451, 0.4324], ["Sb", 0.6147, 0.3899, 0.4356], ["Sb", 0.8799, 0.1272, 0.4273], ["Sb", 0.6423, 0.8679, 0.4274], ["Sb", 0.8978, 0.6013, 0.4283], ["In", 0.0101, 0.2611, 0.3815], ["In", 0.2576, 0.0059, 0.3816], ["In", 0.0043, 0.75, 0.3825], ["In", 0.2562, 0.5029, 0.3829], ["In", 0.5015, 0.2581, 0.3822], ["In", 0.7524, 0.0006, 0.3792], ["In", 0.4988, 0.7498, 0.3819], ["In", 0.7502, 0.4968, 0.3821], ["Sb", 0.125, 0.125, 0.3322], ["Sb", 0.375, 0.375, 0.3322], ["Sb", 0.125, 0.625, 0.3322], ["Sb", 0.375, 0.875, 0.3322], ["Sb", 0.625, 0.125, 0.3322], ["Sb", 0.875, 0.375, 0.3322], ["Sb", 0.625, 0.625, 0.3322], ["Sb", 0.875, 0.875, 0.3322], ["In", 0.0, 0.0, 0.2848], ["In", 0.25, 0.25, 0.2848], ["In", 0.0, 0.5, 0.2848], ["In", 0.25, 0.75, 0.2848], ["In", 0.5, 0.0, 0.2848], ["In", 0.75, 0.25, 0.2848], ["In", 0.5, 0.5, 0.2848], ["In", 0.75, 0.75, 0.2848], ["Sb", 0.125, 0.375, 0.2373], ["Sb", 0.375, 0.125, 0.2373], ["Sb", 0.125, 0.875, 0.2373], ["Sb", 0.375, 0.625, 0.2373], ["Sb", 0.625, 0.375, 0.2373], ["Sb", 0.875, 0.125, 0.2373], ["Sb", 0.625, 0.875, 0.2373], ["Sb", 0.875, 0.625, 0.2373], ["In", 0.0, 0.25, 0.1898], ["In", 0.25, 0.0, 0.1898], ["In", 0.0, 0.75, 0.1898], ["In", 0.25, 0.5, 0.1898], ["In", 0.5, 0.25, 0.1898], ["In", 0.75, 0.0, 0.1898], ["In", 0.5, 0.75, 0.1898], ["In", 0.75, 0.5, 0.1898], ["Sb", 0.125, 0.125, 0.1424], ["Sb", 0.375, 0.375, 0.1424], ["Sb", 0.125, 0.625, 0.1424], ["Sb", 0.375, 0.875, 0.1424], ["Sb", 0.625, 0.125, 0.1424], ["Sb", 0.875, 0.375, 0.1424], ["Sb", 0.625, 0.625, 0.1424], ["Sb", 0.875, 0.875, 0.1424], ["In", 0.9991, 0.0013, 0.095], ["In", 0.2418, 0.2589, 0.0947], ["In", 0.0023, 0.498, 0.0937], ["In", 0.2576, 0.7404, 0.0951], ["In", 0.5073, 0.993, 0.0966], ["In", 0.7451, 0.2556, 0.0903], ["In", 0.501, 0.4964, 0.0927], ["In", 0.7529, 0.7458, 0.0938], ["Sb", 0.1312, 0.3885, 0.0413], ["Sb", 0.3825, 0.1301, 0.0579], ["Sb", 0.1103, 0.856, 0.052], ["Sb", 0.4085, 0.6495, 0.0478], ["Sb", 0.6191, 0.3761, 0.037], ["Sb", 0.887, 0.1348, 0.0445], ["Sb", 0.6315, 0.8729, 0.0456], ["Sb", 0.8779, 0.6232, 0.0453], ["In", 0.9835, 0.2827, 0.9936], ["In", 0.2599, 0.983, 0.0249], ["In", 0.979, 0.7637, 0.9952], ["In", 0.2693, 0.5397, 0.0061], ["In", 0.4975, 0.2177, 0.9978], ["In", 0.7809, 0.9825, 0.0044], ["In", 0.5704, 0.761, 0.9797], ["In", 0.7511, 0.5182, 0.9922], ["O", 0.817, 0.7168, 0.5295], ["O", 0.9853, 0.453, 0.7531], ["O", 0.4563, 0.4169, 0.909], ["O", 0.4025, 0.3892, 0.6121], ["Sc", 0.0575, 0.9574, 0.6548], ["Sc", 0.4488, 0.4719, 0.6618], ["Sc", 0.8479, 0.8862, 0.6866], ["O", 0.2249, 0.2117, 0.691], ["O", 0.635, 0.674, 0.4956], ["O", 0.1953, 0.2649, 0.9305], ["O", 0.6548, 0.2549, 0.8219], ["O", 0.0363, 0.0, 0.802], ["Sc", 0.9253, 0.9928, 0.8507], ["O", 0.4382, 0.7177, 0.9485], ["O", 0.239, 0.6654, 0.9612], ["Ta", 0.3165, 0.2678, 0.7294], ["O", 0.487, 0.6321, 0.7999], ["Sc", 0.2857, 0.8991, 0.7166], ["Sc", 0.1662, 0.502, 0.6559], ["Sc", 0.2794, 0.6111, 0.8255], ["Sc", 0.4695, 0.515, 0.8663], ["O", 0.1221, 0.7786, 0.5481], ["O", 0.9898, 0.9102, 0.7137], ["Sc", 0.6076, 0.8399, 0.6144], ["O", 0.8296, 0.041, 0.7221], ["Sc", 0.7137, 0.8632, 0.8365], ["Sc", 0.7184, 0.6324, 0.906], ["O", 0.1832, 0.8512, 0.9253], ["O", 0.1404, 0.6214, 0.6187], ["O", 0.3757, 0.2435, 0.9557], ["O", 0.1091, 0.2301, 0.524], ["Ta", 0.7173, 0.3929, 0.8405], ["Sc", 0.4253, 0.4942, 0.7683], ["Sc", 0.5981, 0.0161, 0.9296], ["O", 0.2383, 0.4317, 0.8849], ["O", 0.2764, 0.564, 0.5627], ["O", 0.1747, 0.3731, 0.6226], ["Ta", 0.3079, 0.792, 0.9482], ["O", 0.5024, 0.9819, 0.5253], ["Ta", 0.8836, 0.3978, 0.9205], ["O", 0.2867, 0.5751, 0.7657], ["O", 0.3337, 0.0243, 0.8371], ["Sc", 0.631, 0.0278, 0.5545], ["Sc", 0.9272, 0.1481, 0.6992], ["O", 0.9833, 0.1288, 0.8643], ["O", 0.953, 0.2848, 0.6745], ["O", 0.4665, 0.5968, 0.6242], ["O", 0.8741, 0.6605, 0.7515], ["Sc", 0.8978, 0.7265, 0.8089], ["O", 0.5348, 0.7693, 0.6591], ["O", 0.0148, 0.1502, 0.7471], ["O", 0.4202, 0.9101, 0.7621], ["Sc", 0.3224, 0.277, 0.6354], ["O", 0.596, 0.9797, 0.7006], ["O", 0.3695, 0.3499, 0.6875], ["O", 0.6818, 0.6388, 0.6975], ["Sc", 0.0082, 0.1588, 0.8067], ["O", 0.3628, 0.6243, 0.8789], ["O", 0.2096, 0.0839, 0.9827], ["Ta", 0.8156, 0.9568, 0.6016], ["O", 0.9284, 0.7463, 0.6745], ["O", 0.4015, 0.9562, 0.6783], ["Sc", 0.708, 0.0957, 0.8373], ["Sc", 0.9141, 0.9584, 0.7661], ["O", 0.1731, 0.0836, 0.9003], ["O", 0.246, 0.1709, 0.7644], ["O", 0.1198, 0.6327, 0.4987], ["O", 0.7753, 0.9839, 0.8715], ["O", 0.9839, 0.4672, 0.8937], ["O", 0.7021, 0.557, 0.7697], ["O", 0.5314, 0.368, 0.7625], ["Sc", 0.676, 0.7307, 0.5471], ["Sc", 0.3678, 0.4441, 0.5601], ["O", 0.1508, 0.4994, 0.8159], ["Sc", 0.5077, 0.0469, 0.6575], ["Ta", 0.5564, 0.2345, 0.7772], ["O", 0.9179, 0.8489, 0.4876], ["O", 0.7575, 0.7744, 0.8897], ["O", 0.5801, 0.0895, 0.878], ["Sc", 0.1288, 0.3409, 0.5625], ["O", 0.9175, 0.8884, 0.5763], ["Ta", 0.8563, 0.5147, 0.7663], ["O", 0.568, 0.7756, 0.7528], ["Sc", 0.4164, 0.8939, 0.5569], ["O", 0.7424, 0.0005, 0.9472], ["O", 0.7574, 0.0772, 0.584], ["O", 0.8598, 0.8799, 0.8154], ["O", 0.4341, 0.1877, 0.7401], ["O", 0.668, 0.6438, 0.9631], ["O", 0.1095, 0.6149, 0.7228], ["O", 0.7462, 0.5309, 0.8573], ["O", 0.2373, 0.0854, 0.5353], ["Ta", 0.3321, 0.3517, 0.9184], ["O", 0.8079, 0.3974, 0.7998], ["O", 0.4684, 0.5441, 0.5363], ["Sc", 0.0928, 0.2432, 0.6446], ["Sc", 0.256, 0.9525, 0.8801], ["Sc", 0.3855, 0.7001, 0.6522], ["O", 0.5336, 0.8218, 0.8369], ["O", 0.2818, 0.3738, 0.7651], ["Sc", 0.3546, 0.0604, 0.782], ["Sc", 0.9539, 0.7834, 0.5387], ["O", 0.9671, 0.8956, 0.8961], ["O", 0.0678, 0.4675, 0.5414], ["Sc", 0.6446, 0.4985, 0.715], ["O", 0.5782, 0.634, 0.8786], ["Sc", 0.432, 0.1246, 0.8658], ["O", 0.3375, 0.7827, 0.5287], ["O", 0.0227, 0.726, 0.9395], ["Sc", 0.0376, 0.5591, 0.852], ["Sc", 0.0244, 0.7491, 0.7259], ["O", 0.1578, 0.6477, 0.8759], ["Sc", 0.4919, 0.765, 0.8936], ["O", 0.8693, 0.3879, 0.9776], ["Sc", 0.2508, 0.5723, 0.9127], ["O", 0.1232, 0.4128, 0.7009], ["Sc", 0.0832, 0.2167, 0.8897], ["O", 0.3438, 0.2571, 0.8739], ["Sc", 0.1504, 0.0979, 0.7242], ["O", 0.7427, 0.8841, 0.6416], ["Ta", 0.2645, 0.1367, 0.9387], ["Ta", 0.0667, 0.7867, 0.8934], ["O", 0.0543, 0.1092, 0.6739], ["O", 0.2261, 0.9837, 0.7602], ["O", 0.7316, 0.7272, 0.8083], ["Ta", 0.0101, 0.6767, 0.634], ["Sc", 0.8205, 0.8873, 0.9208], ["O", 0.3162, 0.7482, 0.607], ["O", 0.125, 0.9956, 0.6031], ["O", 0.4691, 0.1546, 0.8097], ["Sc", 0.638, 0.6079, 0.8204], ["Sc", 0.5052, 0.8554, 0.7073], ["O", 0.9771, 0.2806, 0.9308], ["O", 0.5622, 0.0964, 0.9737], ["Sc", 0.1959, 0.8409, 0.5931], ["Sc", 0.1399, 0.8806, 0.7922], ["Sc", 0.2382, 0.3672, 0.8304], ["O", 0.8579, 0.0921, 0.8073], ["O", 0.5157, 0.7805, 0.5701], ["O", 0.9981, 0.5411, 0.657], ["Sc", 0.9609, 0.4259, 0.6943], ["Sc", 0.3972, 0.6684, 0.5644], ["O", 0.4875, 0.5293, 0.718], ["O", 0.3332, 0.8765, 0.9888], ["O", 0.3224, 0.7568, 0.8057], ["O", 0.9687, 0.6699, 0.5835], ["Sc", 0.2814, 0.0464, 0.634], ["O", 0.3612, 0.8452, 0.8989], ["O", 0.0939, 0.8075, 0.6379], ["O", 0.6041, 0.4732, 0.6604], ["O", 0.6659, 0.986, 0.8023], ["O", 0.7014, 0.891, 0.5651], ["O", 0.7839, 0.3369, 0.886], ["O", 0.9035, 0.9939, 0.6453], ["O", 0.1155, 0.2674, 0.8355], ["O", 0.3165, 0.9453, 0.5948], ["O", 0.1765, 0.7996, 0.7365], ["Ta", 0.1134, 0.1055, 0.5612], ["O", 0.5759, 0.8581, 0.9282], ["Sc", 0.7191, 0.7163, 0.7449], ["O", 0.0223, 0.0347, 0.5305], ["O", 0.9254, 0.5671, 0.8132], ["O", 0.3649, 0.4737, 0.8257], ["Sc", 0.1411, 0.4829, 0.7524], ["O", 0.2195, 0.1747, 0.6125], ["O", 0.0124, 0.7985, 0.7803], ["O", 0.297, 0.5784, 0.675], ["Sc", 0.6902, 0.0115, 0.7437], ["O", 0.777, 0.8596, 0.7375], ["O", 0.3663, 0.7661, 0.7067], ["O", 0.5852, 0.4522, 0.8329], ["O", 0.8026, 0.5183, 0.9329], ["O", 0.2795, 0.3361, 0.5387], ["Sc", 0.6148, 0.6246, 0.6447], ["O", 0.8143, 0.4587, 0.7166], ["O", 0.368, 0.0545, 0.915], ["O", 0.1497, 0.8649, 0.851], ["O", 0.6467, 0.1102, 0.5014], ["Ta", 0.4606, 0.7848, 0.7927], ["Sc", 0.2549, 0.6668, 0.7234], ["O", 0.8656, 0.8617, 0.9775], ["O", 0.6808, 0.697, 0.603], ["O", 0.5501, 0.9865, 0.6063], ["O", 0.9818, 0.71, 0.8583], ["O", 0.648, 0.1622, 0.7482], ["O", 0.291, 0.4604, 0.9551], ["O", 0.042, 0.2189, 0.5913], ["Sc", 0.1289, 0.6056, 0.5578], ["O", 0.4043, 0.1478, 0.643], ["O", 0.1989, 0.9844, 0.6812]]}, "structure_after_r2scan": {"lattice_angstrom": [[13.113, 0.0, 0.0], [0.0, 13.113, 0.0], [0.0, 0.0, 34.537]], "sites_fractional": [["In", 0.9759, 0.9858, 0.474], ["In", 0.2446, 0.218, 0.4961], ["In", 0.0506, 0.4977, 0.4764], ["In", 0.2019, 0.7631, 0.4894], ["In", 0.5294, 0.0189, 0.467], ["In", 0.7116, 0.2161, 0.4672], ["In", 0.5169, 0.5685, 0.478], ["In", 0.7802, 0.7447, 0.4696], ["Sb", 0.152, 0.3558, 0.4304], ["Sb", 0.3741, 0.1352, 0.4335], ["Sb", 0.1258, 0.8855, 0.4291], ["Sb", 0.3599, 0.6467, 0.4309], ["Sb", 0.6136, 0.3898, 0.4348], ["Sb", 0.8752, 0.1291, 0.4268], ["Sb", 0.6387, 0.8689, 0.4264], ["Sb", 0.8946, 0.6035, 0.4282], ["In", 0.0081, 0.2594, 0.3811], ["In", 0.2568, 0.0052, 0.3816], ["In", 0.003, 0.7496, 0.3821], ["In", 0.256, 0.5029, 0.3824], ["In", 0.4999, 0.2565, 0.3823], ["In", 0.7514, 0.0008, 0.3789], ["In", 0.4974, 0.7484, 0.3812], ["In", 0.7503, 0.4966, 0.3819], ["Sb", 0.125, 0.125, 0.3322], ["Sb", 0.375, 0.375, 0.3322], ["Sb", 0.125, 0.625, 0.3322], ["Sb", 0.375, 0.875, 0.3322], ["Sb", 0.625, 0.125, 0.3322], ["Sb", 0.875, 0.375, 0.3322], ["Sb", 0.625, 0.625, 0.3322], ["Sb", 0.875, 0.875, 0.3322], ["In", 0.0, 0.0, 0.2848], ["In", 0.25, 0.25, 0.2848], ["In", 0.0, 0.5, 0.2848], ["In", 0.25, 0.75, 0.2848], ["In", 0.5, 0.0, 0.2848], ["In", 0.75, 0.25, 0.2848], ["In", 0.5, 0.5, 0.2848], ["In", 0.75, 0.75, 0.2848], ["Sb", 0.125, 0.375, 0.2373], ["Sb", 0.375, 0.125, 0.2373], ["Sb", 0.125, 0.875, 0.2373], ["Sb", 0.375, 0.625, 0.2373], ["Sb", 0.625, 0.375, 0.2373], ["Sb", 0.875, 0.125, 0.2373], ["Sb", 0.625, 0.875, 0.2373], ["Sb", 0.875, 0.625, 0.2373], ["In", 0.0, 0.25, 0.1898], ["In", 0.25, 0.0, 0.1898], ["In", 0.0, 0.75, 0.1898], ["In", 0.25, 0.5, 0.1898], ["In", 0.5, 0.25, 0.1898], ["In", 0.75, 0.0, 0.1898], ["In", 0.5, 0.75, 0.1898], ["In", 0.75, 0.5, 0.1898], ["Sb", 0.125, 0.125, 0.1424], ["Sb", 0.375, 0.375, 0.1424], ["Sb", 0.125, 0.625, 0.1424], ["Sb", 0.375, 0.875, 0.1424], ["Sb", 0.625, 0.125, 0.1424], ["Sb", 0.875, 0.375, 0.1424], ["Sb", 0.625, 0.625, 0.1424], ["Sb", 0.875, 0.875, 0.1424], ["In", 0.9963, 0.0038, 0.0943], ["In", 0.2393, 0.2609, 0.0944], ["In", 0.9992, 0.4998, 0.0924], ["In", 0.2553, 0.7417, 0.0943], ["In", 0.5042, 0.9964, 0.096], ["In", 0.7432, 0.256, 0.0895], ["In", 0.4985, 0.499, 0.0919], ["In", 0.7498, 0.7482, 0.0931], ["Sb", 0.1254, 0.3876, 0.0393], ["Sb", 0.3736, 0.1266, 0.0555], ["Sb", 0.1007, 0.8519, 0.0505], ["Sb", 0.405, 0.6508, 0.0452], ["Sb", 0.6113, 0.3746, 0.0356], ["Sb", 0.8821, 0.1337, 0.0417], ["Sb", 0.6255, 0.8746, 0.0441], ["Sb", 0.869, 0.6217, 0.0432], ["In", 0.9739, 0.2844, 0.9908], ["In", 0.2503, 0.9784, 0.023], ["In", 0.9661, 0.7637, 0.9927], ["In", 0.2631, 0.5383, 0.0039], ["In", 0.4836, 0.2199, 0.9952], ["In", 0.7731, 0.9828, 0.0007], ["In", 0.5593, 0.763, 0.978], ["In", 0.7386, 0.5173, 0.99], ["O", 0.8041, 0.7216, 0.5289], ["O", 0.9638, 0.453, 0.7502], ["O", 0.4375, 0.4117, 0.9056], ["O", 0.3865, 0.385, 0.6099], ["Sc", 0.0373, 0.9503, 0.649], ["Sc", 0.4225, 0.4701, 0.6599], ["Sc", 0.8287, 0.8782, 0.6864], ["O", 0.2018, 0.2023, 0.6863], ["O", 0.6286, 0.6703, 0.4929], ["O", 0.1784, 0.2595, 0.928], ["O", 0.633, 0.2526, 0.8179], ["O", 0.0199, 0.9932, 0.8008], ["Sc", 0.9095, 0.9853, 0.848], ["O", 0.4289, 0.7188, 0.9453], ["O", 0.229, 0.6612, 0.9594], ["Ta", 0.2856, 0.2677, 0.7259], ["O", 0.4663, 0.6296, 0.7987], ["Sc", 0.263, 0.8933, 0.7135], ["Sc", 0.1474, 0.4963, 0.6556], ["Sc", 0.2563, 0.6059, 0.823], ["Sc", 0.4488, 0.5146, 0.8646], ["O", 0.106, 0.7747, 0.5446], ["O", 0.9647, 0.9011, 0.7166], ["Sc", 0.5914, 0.8338, 0.6131], ["O", 0.803, 0.0377, 0.7187], ["Sc", 0.6976, 0.8621, 0.8318], ["Sc", 0.6993, 0.6283, 0.9033], ["O", 0.1694, 0.8434, 0.9223], ["O", 0.1245, 0.6121, 0.6162], ["O", 0.3601, 0.2408, 0.9523], ["O", 0.0984, 0.2306, 0.5216], ["Ta", 0.695, 0.3888, 0.8376], ["Sc", 0.4125, 0.4973, 0.7676], ["Sc", 0.5892, 0.0216, 0.9258], ["O", 0.2156, 0.4278, 0.8828], ["O", 0.2666, 0.5628, 0.5601], ["O", 0.157, 0.3687, 0.6206], ["Ta", 0.2957, 0.7879, 0.9453], ["O", 0.491, 0.9809, 0.5227], ["Ta", 0.865, 0.3928, 0.9176], ["O", 0.269, 0.5676, 0.763], ["O", 0.3138, 0.0211, 0.8344], ["Sc", 0.6164, 0.0259, 0.5535], ["Sc", 0.9038, 0.1364, 0.6925], ["O", 0.9696, 0.1205, 0.8615], ["O", 0.9339, 0.2771, 0.6721], ["O", 0.4473, 0.5934, 0.6206], ["O", 0.8512, 0.6585, 0.7482], ["Sc", 0.8792, 0.7228, 0.8063], ["O", 0.5145, 0.7648, 0.6563], ["O", 0.9862, 0.1264, 0.7439], ["O", 0.399, 0.9078, 0.7595], ["Sc", 0.3017, 0.2746, 0.6317], ["O", 0.5696, 0.9766, 0.6961], ["O", 0.3339, 0.3533, 0.6838], ["O", 0.6581, 0.6303, 0.695], ["Sc", 0.9955, 0.1534, 0.8053], ["O", 0.3357, 0.6165, 0.8768], ["O", 0.1986, 0.0786, 0.981], ["Ta", 0.7972, 0.9557, 0.6016], ["O", 0.9157, 0.7438, 0.6716], ["O", 0.3765, 0.9541, 0.6748], ["Sc", 0.6911, 0.0948, 0.8337], ["Sc", 0.8959, 0.9783, 0.7632], ["O", 0.1568, 0.0779, 0.8988], ["O", 0.2221, 0.1629, 0.7595], ["O", 0.1265, 0.6254, 0.495], ["O", 0.7571, 0.9789, 0.8676], ["O", 0.9625, 0.4641, 0.8908], ["O", 0.6793, 0.555, 0.7671], ["O", 0.5269, 0.3719, 0.7571], ["Sc", 0.6612, 0.729, 0.5455], ["Sc", 0.3584, 0.444, 0.5582], ["O", 0.13, 0.4982, 0.8134], ["Sc", 0.4843, 0.0422, 0.6536], ["Ta", 0.5349, 0.2352, 0.7724], ["O", 0.9095, 0.8479, 0.4866], ["O", 0.7366, 0.7702, 0.885], ["O", 0.5635, 0.0897, 0.8733], ["Sc", 0.1152, 0.3406, 0.5608], ["O", 0.9057, 0.8931, 0.5778], ["Ta", 0.8331, 0.5126, 0.7633], ["O", 0.5405, 0.7687, 0.7497], ["Sc", 0.4058, 0.8972, 0.5566], ["O", 0.7333, 0.0037, 0.9437], ["O", 0.7382, 0.0764, 0.5849], ["O", 0.8446, 0.8788, 0.8087], ["O", 0.411, 0.204, 0.7356], ["O", 0.657, 0.6462, 0.9607], ["O", 0.095, 0.6057, 0.717], ["O", 0.7243, 0.528, 0.8546], ["O", 0.2243, 0.086, 0.5317], ["Ta", 0.3129, 0.3488, 0.9158], ["O", 0.7835, 0.3953, 0.7964], ["O", 0.4584, 0.5438, 0.5333], ["Sc", 0.0727, 0.2401, 0.6427], ["Sc", 0.2387, 0.9477, 0.8783], ["Sc", 0.3656, 0.6959, 0.649], ["O", 0.5144, 0.8214, 0.8336], ["O", 0.2484, 0.3665, 0.7638], ["Sc", 0.3298, 0.0543, 0.7798], ["Sc", 0.94, 0.7879, 0.5397], ["O", 0.9469, 0.8881, 0.8932], ["O", 0.0574, 0.4675, 0.5379], ["Sc", 0.6192, 0.4879, 0.7137], ["O", 0.5579, 0.6338, 0.8765], ["Sc", 0.4144, 0.1251, 0.8616], ["O", 0.3233, 0.7868, 0.5274], ["O", 0.0096, 0.7206, 0.9376], ["Sc", 0.0144, 0.5566, 0.8488], ["Sc", 0.0077, 0.7406, 0.7251], ["O", 0.1344, 0.6449, 0.873], ["Sc", 0.484, 0.7719, 0.892], ["O", 0.8617, 0.3907, 0.9751], ["Sc", 0.2245, 0.5674, 0.9107], ["O", 0.1019, 0.4021, 0.6991], ["Sc", 0.0656, 0.2104, 0.8879], ["O", 0.3231, 0.2576, 0.8693], ["Sc", 0.1269, 0.0876, 0.7204], ["O", 0.7249, 0.8796, 0.6402], ["Ta", 0.2498, 0.1322, 0.9367], ["Ta", 0.0491, 0.7797, 0.8907], ["O", 0.0349, 0.1025, 0.6694], ["O", 0.2037, 0.9761, 0.7573], ["O", 0.711, 0.7256, 0.8046], ["Ta", 0.9958, 0.6707, 0.6316], ["Sc", 0.8001, 0.8824, 0.9174], ["O", 0.3004, 0.7467, 0.6033], ["O", 0.1094, 0.9913, 0.6], ["O", 0.445, 0.1544, 0.8047], ["Sc", 0.6195, 0.6063, 0.8189], ["Sc", 0.4822, 0.8509, 0.7042], ["O", 0.9582, 0.2751, 0.9279], ["O", 0.5515, 0.105, 0.9683], ["Sc", 0.1828, 0.8401, 0.5891], ["Sc", 0.1208, 0.871, 0.7904], ["Sc", 0.22, 0.3627, 0.8288], ["O", 0.8423, 0.0933, 0.8053], ["O", 0.504, 0.779, 0.5664], ["O", 0.9787, 0.5343, 0.6544], ["Sc", 0.9394, 0.4201, 0.6921], ["Sc", 0.3854, 0.6687, 0.5614], ["O", 0.4633, 0.53, 0.7157], ["O", 0.3203, 0.8739, 0.9854], ["O", 0.2988, 0.7523, 0.8013], ["O", 0.9521, 0.6677, 0.5816], ["Sc", 0.2606, 0.0434, 0.633], ["O", 0.3481, 0.8427, 0.8958], ["O", 0.0795, 0.8018, 0.6329], ["O", 0.5782, 0.4654, 0.6589], ["O", 0.6493, 0.985, 0.7985], ["O", 0.6884, 0.8901, 0.5643], ["O", 0.7664, 0.3328, 0.8821], ["O", 0.8826, 0.9939, 0.6465], ["O", 0.0963, 0.2614, 0.8332], ["O", 0.3001, 0.9461, 0.5928], ["O", 0.1562, 0.7925, 0.7314], ["Ta", 0.1024, 0.1072, 0.5592], ["O", 0.5672, 0.8635, 0.9268], ["Sc", 0.6934, 0.7103, 0.7419], ["O", 0.0104, 0.0343, 0.5291], ["O", 0.9018, 0.5637, 0.8102], ["O", 0.3447, 0.4692, 0.8231], ["Sc", 0.1208, 0.4772, 0.7507], ["O", 0.2007, 0.17, 0.6076], ["O", 0.0105, 0.7682, 0.7818], ["O", 0.2803, 0.5738, 0.6717], ["Sc", 0.6649, 0.004, 0.7394], ["O", 0.7376, 0.855, 0.731], ["O", 0.3459, 0.7629, 0.7029], ["O", 0.5631, 0.4509, 0.83], ["O", 0.7767, 0.5079, 0.9301], ["O", 0.2688, 0.3361, 0.5373], ["Sc", 0.5951, 0.6162, 0.6426], ["O", 0.7921, 0.4533, 0.7141], ["O", 0.3526, 0.054, 0.9112], ["O", 0.1307, 0.8606, 0.8493], ["O", 0.6393, 0.1082, 0.5001], ["Ta", 0.4386, 0.7827, 0.7904], ["Sc", 0.2385, 0.6603, 0.7208], ["O", 0.8507, 0.8579, 0.9737], ["O", 0.6628, 0.6918, 0.6011], ["O", 0.5275, 0.9784, 0.6024], ["O", 0.9568, 0.7044, 0.8576], ["O", 0.6211, 0.1573, 0.7441], ["O", 0.2728, 0.4568, 0.9524], ["O", 0.0256, 0.2188, 0.588], ["Sc", 0.1204, 0.6035, 0.555], ["O", 0.384, 0.1458, 0.6398], ["O", 0.1738, 0.9758, 0.6782]]}, "definitions": "The barrier for holes is the channel's valence edge less the insulator's, and that for electrons is the insulator's conduction edge less the channel's. By our own rule, the glass's valence edge passes over one filled level for every 20 anions, which in oxides usually puts it 0.2 to 0.7 eV under the highest, and with nitrogen can put it further. Its conduction edge passes over up to as many empty levels that are spread over fewer than ten atoms.", "notes_on_the_results": {"caveats": ["The channel has next to no gap in this calculation, and any that the real one has would lower the barrier for electrons."]}, "run_times": ["r²SCAN and HSE06 on the channel's crystal in our DFT code (8 atoms): 59 s on 16 vCPUs (AMD EPYC).", "melt, quench and vibrations of the glass with PET-MAD, 6 runs (108 atoms): 968 to 3,310 s each on 4 vCPUs (AMD EPYC, Intel Xeon).", "r²SCAN relaxation of the glass in our DFT code, 6 runs (108 atoms): 245 to 1,300 s each on 16 vCPUs (AMD EPYC, Intel Xeon).", "levels of the glass in our DFT code, once with HSE06 and twice with dielectric-dependent PBE0, 6 runs (108 atoms): 256 to 630 s each on 16 vCPUs (AMD EPYC, Intel Xeon).", "melt and quench of the insulator on the channel with PET-MAD, 10 runs (278 atoms): 1,258 to 1,585 s each on 16 vCPUs (AMD EPYC).", "r²SCAN relaxation of the stack in our DFT code, 10 runs (278 atoms): 503 to 849 s each on 16 vCPUs (AMD EPYC, Intel Xeon)."]}